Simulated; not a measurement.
{"material": "Fm-3m Au(100) on Fm-3m HfN(100)", "family": "joints between two conductors", "design": {"substrate": "HfN", "film": "Au", "fit": 1}, "method": "One abrupt interface between two stoichiometric slabs in vacuum, at 0 K, with the film strained to the substrate. Each crystal was relaxed beforehand in r²SCAN+rVV10 in VASP. The learned potential PET-MAD ranked its faces and endings, and with D3 chose the arrangement, and but for a ferromagnet set the film's thinning and inner displacements and each slab's far face, which DFT holds as they are. r²SCAN+rVV10 in our DFT code (PAW, 480 eV, dipole correction) relaxed up to 6 Å on each side of the interface, and the same atoms of each slab alone, for up to three pairs of endings. The values are those of the pair with the highest work of separation less what its two cuts cost in the potential.", "check_against_measurements": {"summary": "The works were compared with published values for 30 pairs. The 6 pairs of solid elements, whose values rest on estimated surface energies, were 0.27 J/m² off (root mean square), but the 24 of a metal on a carbide, nitride or boride, mostly measured as liquid drops and then raised by 28% (the median by which the solid metals' calculated surface energies exceed their liquids' measured surface tensions), were 1.3 J/m² too high on average, and their differences hardly beat predicting none (1.15 against 1.26 J/m²). The work functions of 41 faces, nearly all of elements, were 0.31 eV off, and 0.11 eV too low on average. Works between other compounds, and the distance, are unchecked. About a fifth of the library was added after this comparison: most of its magnets, ordered alloys and semimetals, every crystal of over 24 atoms, and those with Pr, Nd or a noble gas.", "properties": {"work of separation": {"bar": "missed, with an error in a change of 1.18 J/m², against a bar of 0.45 and 1.44 for predicting no change", "least_change_taken_as_resolved": "1.45 J/m²"}, "contact potential": {"bar": "missed, with an error in a change of 0.41 eV, against a bar of 0.30 and 0.82 for predicting no change", "least_change_taken_as_resolved": "0.45 eV"}}}, "warnings": ["Nothing tests whether the two crystals would react, or whether this interface could be grown. Other faces, endings or oxygen contents can give very different values."], "substrate": {"formula": "HfN", "space_group": "Fm-3m", "lattice_lengths_A": [4.514, 4.514, 4.514], "face": "(100)", "cells_in_the_ending": 1, "outer_planes_before_relaxing": "HfN, HfN at 2.3 Å", "bare_work_function_eV": 2.15}, "film": {"formula": "Au", "space_group": "Fm-3m", "lattice_lengths_A": [4.112, 4.112, 4.112], "face": "(100)", "cells_in_the_ending": 1, "outer_planes_before_relaxing": "Au, Au at 2.1 Å", "bare_work_function_eV": 5.19}, "fit": "5 cells of Au(100) on 4 of HfN(100), with [031] along [011], in 40.8 Å² and 78 atoms; the film is strained by −1.8% and −1.8% in the plane and +2.8% along its normal", "values": {"work_of_separation_J_per_m2": 2.61, "shortest_distance_across_A": 2.74, "contact_potential_eV": 3.04}, "standard_errors": {}, "definitions": {"work_of_separation_J_per_m2": "The energy to part the interface into two relaxed slabs, with the film still strained.", "shortest_distance_across_A": "The shortest distance between an atom of the substrate and one of the film.", "contact_potential_eV": "The film's work function less the substrate's, on the bare faces that join."}, "search": ["the learned potential PET-MAD, with D3's dispersion, relaxed 32 placings, and has a work of separation of 2.44 J/m² for this one", "HfN ends, before relaxing and in one cell of its face, in HfN, HfN at 2.3 Å"], "other_endings": [], "bonding": "shortest distance across 2.74 Å (Au–Hf, the film's atom first); contacts within 1.17 times their covalent radii and 0.7 Å of both atoms' shortest: Au–Hf 22.1 per nm² at 2.74–3.10 Å", "structure": {"cell_A": [[6.384, 0.0, 0.0], [0.0, 6.384, 0.0], [0.0, 0.0, 38.4]], "symbols": "Hf N Hf N Hf N Hf N Hf N Hf N Hf N Hf N Hf N Hf N Hf N Hf N Hf N Hf N Hf N Hf N Hf N Hf N Hf N Hf N Hf N Hf N Hf N Hf N Au Au Au Au Au Au Au Au Au Au Au Au Au Au Au Au Au Au Au Au Au Au Au Au Au Au Au Au Au Au", "substrate_atoms": 48, "positions_from_the_learned_potential_A": [[1.6, 1.6, 7.02], [0.01, 6.38, 6.82], [0.0, 6.38, 9.18], [1.6, 1.6, 9.16], [1.6, 1.6, 11.43], [0.0, 0.0, 11.43], [6.38, 0.0, 13.7], [1.6, 1.6, 13.67], [1.6, 1.58, 15.94], [6.38, 0.0, 16.04], [6.38, 0.0, 18.35], [1.6, 1.62, 18.09], [1.6, 4.79, 7.02], [0.01, 3.19, 6.82], [0.0, 3.19, 9.18], [1.6, 4.79, 9.16], [1.6, 4.79, 11.43], [0.0, 3.19, 11.43], [6.38, 3.19, 13.7], [1.6, 4.79, 13.67], [1.61, 4.8, 15.94], [6.38, 3.19, 16.03], [6.38, 3.19, 18.29], [1.57, 4.8, 18.09], [4.79, 1.6, 7.02], [3.2, 6.38, 6.82], [3.19, 6.38, 9.18], [4.79, 1.6, 9.16], [4.79, 1.6, 11.43], [3.19, 0.0, 11.43], [3.19, 0.0, 13.69], [4.79, 1.6, 13.67], [4.77, 1.58, 15.94], [3.19, 0.0, 16.05], [3.19, 0.0, 18.57], [4.81, 1.59, 18.09], [4.79, 4.79, 7.02], [3.2, 3.19, 6.82], [3.19, 3.19, 9.18], [4.79, 4.79, 9.16], [4.79, 4.79, 11.43], [3.19, 3.19, 11.43], [3.19, 3.19, 13.69], [4.79, 4.79, 13.67], [4.77, 4.8, 15.94], [3.19, 3.19, 16.04], [3.19, 3.19, 18.35], [4.78, 4.77, 18.09], [3.18, 6.36, 31.58], [3.82, 1.89, 29.46], [3.18, 6.37, 27.34], [3.82, 1.9, 25.22], [3.18, 6.37, 23.09], [3.76, 1.91, 20.89], [4.45, 3.81, 31.58], [5.09, 5.72, 29.46], [4.46, 3.81, 27.34], [5.1, 5.74, 25.22], [4.46, 3.83, 23.1], [5.11, 5.8, 20.88], [0.62, 5.08, 31.58], [1.26, 0.61, 29.46], [0.63, 5.09, 27.34], [1.27, 0.62, 25.22], [0.64, 5.1, 23.1], [1.27, 0.57, 20.89], [1.9, 2.53, 31.58], [2.54, 4.44, 29.46], [1.9, 2.54, 27.34], [2.55, 4.46, 25.22], [1.91, 2.54, 23.1], [2.61, 4.46, 20.88], [5.73, 1.25, 31.58], [6.37, 3.17, 29.46], [5.73, 1.26, 27.34], [6.37, 3.18, 25.22], [5.73, 1.26, 23.1], [6.38, 3.18, 21.01]], "relaxed_positions_A": [[1.6, 1.6, 7.02], [0.01, 6.38, 6.82], [0.0, 6.38, 9.18], [1.6, 1.6, 9.16], [1.6, 1.6, 11.43], [0.0, 0.0, 11.43], [6.38, -0.0, 13.73], [1.6, 1.6, 13.64], [1.6, 1.58, 15.94], [6.38, -0.0, 16.07], [6.38, -0.0, 18.33], [1.6, 1.62, 18.11], [1.6, 4.79, 7.02], [0.01, 3.19, 6.82], [0.0, 3.19, 9.18], [1.6, 4.79, 9.16], [1.6, 4.79, 11.43], [0.0, 3.19, 11.43], [6.38, 3.19, 13.73], [1.6, 4.79, 13.64], [1.61, 4.8, 15.94], [6.38, 3.19, 16.05], [6.38, 3.19, 18.28], [1.57, 4.79, 18.11], [4.79, 1.6, 7.02], [3.2, 6.38, 6.82], [3.19, 6.38, 9.18], [4.79, 1.6, 9.16], [4.79, 1.6, 11.43], [3.19, 0.0, 11.43], [3.19, -0.0, 13.72], [4.79, 1.59, 13.64], [4.78, 1.59, 15.94], [3.19, -0.0, 16.09], [3.19, -0.0, 18.53], [4.81, 1.59, 18.11], [4.79, 4.79, 7.02], [3.2, 3.19, 6.82], [3.19, 3.19, 9.18], [4.79, 4.79, 9.16], [4.79, 4.79, 11.43], [3.19, 3.19, 11.43], [3.19, 3.19, 13.73], [4.79, 4.79, 13.64], [4.78, 4.8, 15.94], [3.19, 3.19, 16.07], [3.19, 3.19, 18.33], [4.78, 4.76, 18.11], [3.18, 6.37, 31.55], [3.82, 1.9, 29.44], [3.18, 6.37, 27.31], [3.83, 1.9, 25.2], [3.19, 6.38, 23.09], [3.77, 1.91, 20.89], [4.46, 3.82, 31.55], [5.1, 5.73, 29.44], [4.46, 3.82, 27.31], [5.1, 5.73, 25.2], [4.46, 3.82, 23.1], [5.11, 5.8, 20.89], [0.63, 5.09, 31.55], [1.27, 0.62, 29.44], [0.63, 5.1, 27.31], [1.27, 0.63, 25.2], [0.63, 5.1, 23.1], [1.27, 0.57, 20.89], [1.9, 2.54, 31.55], [2.54, 4.45, 29.44], [1.91, 2.54, 27.31], [2.54, 4.46, 25.2], [1.91, 2.55, 23.1], [2.61, 4.46, 20.89], [5.73, 1.26, 31.55], [6.37, 3.18, 29.44], [5.74, 1.27, 27.31], [6.38, 3.18, 25.2], [5.74, 1.27, 23.1], [6.38, 3.19, 21.02]], "largest_force_eV_per_A": 0.025}, "run_times": ["structure search with the learned potential PET-MAD and D3 (78 atoms): 85 s on 16 vCPUs (AMD EPYC).", "r²SCAN+rVV10 relaxation of a slab in our DFT code, 3 runs (30 to 78 atoms): 61 to 283 s each on 16 vCPUs (AMD EPYC, Intel Xeon).", "r²SCAN+rVV10 single point of a slab in our DFT code, 3 runs (30 to 78 atoms): 42 to 399 s each on 16 vCPUs (AMD EPYC, Intel Xeon)."]}